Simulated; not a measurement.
{"formula": "Pt12In3Al", "space_group": "P4/mmm", "property": "relaxed structure and formation energy", "method": {"name": "r²SCAN", "program": "our DFT code", "known_error": "On alloys and other crystals with few anions or none in our tests, it missed measured formation enthalpies by 0.05 eV per atom and volumes by 1.5% on average. Its competing phases and elements may have used any of our builds. Put on one zero, their energies agreed within 0.13 meV per atom in nine of ten, but about one magnetic run in fifty ended in another state."}, "notes": ["A learned potential took the relaxation's first steps, and DFT finished it. No distortion of lower symmetry was looked for, except any that an order of spins or orbitals brings, so the crystal may be unstable against one.", "The values with spin–orbit coupling rest on a further run, with no atom moved. All the others leave it out. In our tests on six compounds, our DFT code and VASP differed by 0.01 eV per atom on average in the coupling's effect on the formation energy.", "The hull is built from a list of measured and predicted phases of these elements, in the same method. Most of those were relaxed by a learned potential and then loosely by DFT, which in a few left the potential's cell as it was.", "In our tests the cohesive energies of 22 transition metals missed by 0.4 eV per atom on average, and a compound carries its elements' errors in proportion.", "The states at the Fermi level are averaged over about 0.1 eV.", "A label such as Pt1 counts that element's sites, in the structure's order.", "The formation energy is relative to fcc Pt, tetragonal In and fcc Al.", "Our list of phases has no other structure of this formula, so none was compared."], "values": {"formation_energy_eV_per_atom": -0.503, "energy_above_hull_meV_per_atom": 6, "cohesive_energy_eV_per_atom": 5.44, "band_gap_eV": 0.0, "states_at_fermi_level_per_eV_per_atom": 0.76, "unenhanced_sommerfeld_coefficient_mJ_per_K2_per_mol_of_atoms": 1.78, "density_g_per_cm3": 17.8, "volume_Å3_per_atom": 15.81, "magnetic_order": "none", "formation_energy_with_spin_orbit_eV_per_atom": -0.472, "band_gap_with_spin_orbit_eV": 0.0, "states_at_fermi_level_with_spin_orbit_per_eV_per_atom": 0.7, "dimensions_of_bonding": 3, "is_polar": false, "nearest_neighbours_Å": {"Pt–Al": 2.73, "Pt–Pt": 2.73, "Pt–In": 2.82}, "neighbours": {"Pt1, Pt3 and Pt4": "4 In at 2.82 to 2.84 Å and 8 Pt at 2.82 to 2.85 Å [cuboctahedron]", "Pt2": "8 Pt at 2.73 Å and 4 Al at 2.82 Å [cuboctahedron]", "Pt5": "8 Pt (2 at 2.73, 4 at 2.82 and 2 at 2.85 Å), 2 Al at 2.73 Å and 2 In at 2.87 Å [cuboctahedron]", "In1 and In2": "12 Pt at 2.82 to 2.87 Å [cuboctahedron]", "Al": "12 Pt (8 at 2.73 and 4 at 2.82 Å) [cuboctahedron]"}, "shortest_distances_of_other_pairs_Å": {"In–Al": 3.93, "In–In": 3.98, "Al–Al": 3.98}, "lowest_mixture_of_other_formulas": [{"formula": "Pt3In", "space_group": "Pm-3m", "share_of_atoms": 0.75, "formation_energy_eV_per_atom": -0.433, "structure_is_from": "the Materials Project"}, {"formula": "Pt3Al", "space_group": "P4/mbm", "share_of_atoms": 0.25, "formation_energy_eV_per_atom": -0.736, "structure_is_from": "the Materials Project"}], "energy_above_that_mixture_meV_per_atom": 6}, "structure": {"cell": {"a": 3.983, "c": 15.946}, "sites": [["Pt", "1a", 0, 0, 0], ["Pt", "1b", 0, 0, 0.5], ["Pt", "2g", 0, 0, 0.255], ["Pt", "4i", 0, 0.5, 0.1271], ["Pt", "4i", 0, 0.5, 0.3831], ["In", "1c", 0.5, 0.5, 0], ["In", "2h", 0.5, 0.5, 0.2537], ["Al", "1d", 0.5, 0.5, 0.5]], "relaxed_in": "r²SCAN", "before_relaxation": {"source": "a calculated one from the Alexandria database", "space_group": "P4/mmm", "cell": {"a": 4.021, "c": 16.046}, "sites": [["Pt", "1a", 0, 0, 0], ["Pt", "1b", 0, 0, 0.5], ["Pt", "2g", 0, 0, 0.2552], ["Pt", "4i", 0, 0.5, 0.1271], ["Pt", "4i", 0, 0.5, 0.3834], ["In", "1c", 0.5, 0.5, 0], ["In", "2h", 0.5, 0.5, 0.2538], ["Al", "1d", 0.5, 0.5, 0.5]]}}, "notes_on_the_results": {"notes": ["The relaxed crystal is itself among the listed phases, one from Alexandria.", "No lower state came from starting with parallel or opposed spins."]}, "run_times": {"relaxation_and_ground_state": ["The learned potential PET-MAD, first guess at the structure, which DFT may not use (16 atoms): 15 s on 4 vCPUs (AMD EPYC).", "Our DFT code, r²SCAN single point, 2 runs (16 atoms): 12 s (32 k-points, spin-polarised) and 15 s (243 k-points, light settings) on 4 vCPUs (AMD EPYC).", "Our DFT code, r²SCAN single point, 12 runs (16 atoms): from 10 s to 32 s (both of those: 243 k-points, spin-polarised, light settings) on 16 vCPUs, summing to 2.9 min.", "Our DFT code, r²SCAN relaxation (16 atoms, 196 k-points, 4 steps): 15 s on 16 vCPUs (AMD EPYC).", "Our DFT code, r²SCAN single point with band energies (16 atoms, 196 k-points, bands at 111 k-points): 20 s on 16 vCPUs (AMD EPYC).", "Our DFT code, r²SCAN single point with density of states (16 atoms, 98 k-points, 784-point k-mesh for the density of states): 13 s on 16 vCPUs (AMD EPYC).", "Our DFT code, r²SCAN+SOC single point with density of states (16 atoms, 98 k-points, 784-point k-mesh for the density of states): 37 s on 16 vCPUs (AMD EPYC).", "Together these used 71 vCPU-minutes."]}}